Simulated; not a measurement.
{"formula": "GaHfTe", "space_group": "P4/nmm", "property": "relaxed structure and formation energy", "method": {"name": "r²SCAN", "program": "dft", "known_error": "On compounds other than oxides and halides in our tests, it missed measured formation enthalpies by 0.06 eV per atom and volumes by 1.6% on average. Its competing phases and elements may have used any of our builds. Put on one zero, their energies agreed within 0.13 meV per atom in nine of ten, but about one magnetic run in fifty ended in another state."}, "notes": ["A learned potential took the relaxation's first steps, and DFT finished it. No distortion of lower symmetry was looked for, except any that an order of spins or orbitals brings, so the crystal may be unstable against one.", "The values with spin–orbit coupling rest on a further run, with no atom moved. All the others leave it out.", "The hull is built from a list of measured and predicted phases of these elements, in the same method. Most of those were relaxed by a learned potential and then loosely by DFT, which in a few left the potential's cell as it was.", "In our tests the cohesive energies of 22 transition metals missed by 0.4 eV per atom on average, and a compound carries its elements' errors in proportion.", "The states at the Fermi level are averaged over about 0.1 eV.", "Our list of phases has no other structure of this formula, so none was compared."], "structure": {"origin_choice": 2, "cell": {"a": 3.838, "c": 8.732}, "sites": [["Ga", "2a", 0.75, 0.25, 0], ["Hf", "2c", 0.25, 0.25, 0.2526], ["Te", "2c", 0.25, 0.25, 0.6257]], "relaxed_in": "r²SCAN", "before_relaxation": {"source": "a calculated one from the Alexandria database", "space_group": "P4/nmm", "origin_choice": 2, "cell": {"a": 3.862, "c": 8.708}, "sites": [["Ga", "2a", 0.75, 0.25, 0], ["Hf", "2c", 0.25, 0.25, 0.2547], ["Te", "2c", 0.25, 0.25, 0.6234]]}}, "values": {"formation_energy_eV_per_atom": -0.627, "energy_above_hull_meV_per_atom": 120, "cohesive_energy_eV_per_atom": 4.45, "band_gap_eV": 0.0, "states_at_fermi_level_per_eV_per_atom": 0.43, "unenhanced_sommerfeld_coefficient_mJ_per_K2_per_mol_of_atoms": 1.0, "density_g_per_cm3": 9.7, "volume_Å3_per_atom": 21.44, "magnetic_order": "none", "formation_energy_with_spin_orbit_eV_per_atom": -0.623, "band_gap_with_spin_orbit_eV": 0.0, "states_at_fermi_level_with_spin_orbit_per_eV_per_atom": 0.42, "dimensions_of_bonding": 3, "is_polar": false, "nearest_neighbours_Å": {"Ga–Ga": 2.71, "Hf–Te": 2.91}, "neighbours": {"Ga": "4 Ga at 2.71 Å and 4 Hf at 2.92 Å", "Hf": "5 Te (4 at 2.91 and 1 at 3.26 Å) and 4 Ga at 2.92 Å", "Te": "5 Hf (4 at 2.91 and 1 at 3.26 Å) and 4 Te at 3.49 Å"}, "shortest_distances_of_other_pairs_Å": {"Hf–Hf": 3.84}, "lowest_mixture_of_other_formulas": [{"formula": "HfGa2", "space_group": "I4_1/amd", "share_of_atoms": 0.5, "formation_energy_eV_per_atom": -0.501, "structure_is_from": "the Materials Project"}, {"formula": "HfTe2", "space_group": "P-3m1", "share_of_atoms": 0.5, "formation_energy_eV_per_atom": -0.994, "structure_is_from": "the Materials Project"}], "energy_above_that_mixture_meV_per_atom": 120}, "notes_on_the_results": {"notes": ["Through its 5 Te, Hf shares edges with 8 Hf, and corners with 4 Hf (Hf–Te–Hf 137°). That count leaves out Ga.", "The formation energy is relative to α-Ga, hcp Hf and trigonal Te.", "No lower state came from starting with parallel or opposed spins."]}, "run_times": {"relaxation_and_ground_state": ["The learned potential PET-MAD, first guess at the structure, which DFT may not use (6 atoms): 10 s on 4 vCPUs (AMD EPYC).", "r²SCAN single point, 10 runs: from 7 s (6 atoms, 256 k-points, light settings) to 19 s (12 atoms, 128 k-points, spin-polarised, light settings) on 4 vCPUs, summing to 2.0 min.", "r²SCAN single point (12 atoms, 128 k-points, spin-polarised, light settings): 9 s on 16 vCPUs (AMD EPYC).", "r²SCAN relaxation (6 atoms, 294 k-points, 6 steps): 16 s on 4 vCPUs (AMD EPYC).", "r²SCAN single point with band energies (6 atoms, 384 k-points, bands at 164 k-points): 17 s on 4 vCPUs (Intel Xeon).", "r²SCAN single point with density of states (6 atoms, 144 k-points, 1,152-point k-mesh for the density of states): 13 s on 4 vCPUs (Intel Xeon).", "r²SCAN+SOC single point with density of states (6 atoms, 144 k-points, 1,152-point k-mesh for the density of states): 15 s on 16 vCPUs (AMD EPYC).", "Together these used 18 vCPU-minutes."]}}